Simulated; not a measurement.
{"formula": "K3U2HfS6", "space_group": "C2/m", "property": "relaxed structure and formation energy", "method": {"name": "r²SCAN", "program": "dft", "known_error": "On compounds of Pa to Cm in our tests, with or without rVV10, it missed over 50 measured formation enthalpies by 0.07 to 0.08 eV per atom and 147 volumes by 2.2% on average. Its competing phases and elements may have used any of our builds. Put on one zero, their energies agreed within 0.13 meV per atom in nine of ten, but about one magnetic run in fifty ended in another state."}, "notes": ["A learned potential took the relaxation's first steps, and DFT finished it. No distortion of lower symmetry was looked for, except any that an order of spins or orbitals brings, so the crystal may be unstable against one.", "The values with spin–orbit coupling rest on a further run, with no atom moved and the spins started along c. All the others leave it out. With Pa to Cm we haven't tested the coupling's effect on the formation energy against measurement, and it can differ much between functionals and between programs.", "The hull is built from a list of measured and predicted phases of these elements, in the same method. Most of those were relaxed by a learned potential and then loosely by DFT, which in a few left the potential's cell as it was.", "In our tests the cohesive energies of 22 transition metals missed by 0.4 eV per atom on average, and a compound carries its elements' errors in proportion.", "In our tests the cohesive energies of Th to Cm missed by up to 1 eV per atom.", "The states at the Fermi level are averaged over about 0.1 eV.", "A label such as K1 counts that element's sites, in the structure's order.", "The formation energy is relative to bcc K, α-U, hcp Hf and orthorhombic S₈.", "Our list of phases has no other structure of this formula, so none was compared.", "A partly filled 5f shell has several states in r²SCAN, and a calculation can end in one that is up to 0.1 eV per atom above the lowest, with another gap and another ranking of the magnetic orders. In our tests, r²SCAN's volumes for metals with moments on uranium ran from 4% too small to 7% too large.", "The moments on uranium are the spins alone, without the orbital moment, which opposes the spin and is usually as large or larger. The real moments on uranium, and their order, may be quite different, and in many such metals they vanish.", "Uranium has no stable isotope, so this crystal is radioactive.", "DFT can miss strong correlation in the 5f bands of uranium, so the real states at the Fermi level may be quite different.", "r²SCAN can give a metal moments that are too large, or that the real one lacks, and can choose the wrong order."], "caution": "Some of these results are doubtful; see the notes after them.", "values": {"formation_energy_eV_per_atom": -1.749, "energy_above_hull_meV_per_atom": 30, "cohesive_energy_eV_per_atom": 4.88, "band_gap_eV": 0.0, "states_at_fermi_level_per_eV_per_atom": 0.35, "unenhanced_sommerfeld_coefficient_mJ_per_K2_per_mol_of_atoms": 0.81, "density_g_per_cm3": 5.28, "volume_Å3_per_atom": 25.29, "magnetic_order": "antiferromagnetic", "kind_of_order_is_decided_in_this_method": true, "net_moment_μB_per_formula_unit": 0.0, "formation_energy_with_spin_orbit_eV_per_atom": -1.735, "band_gap_with_spin_orbit_eV": 0.0, "states_at_fermi_level_with_spin_orbit_per_eV_per_atom": 0.33, "dimensions_of_bonding": 3, "is_polar": false, "nearest_neighbours_Å": {"Hf–S": 2.62, "U–S": 2.81, "K–S": 3.11}, "neighbours": {"K1": "6 S (4 at 3.11 and 2 at 3.28 Å) [KS₆ octahedron, angles 73 to 107°]", "K2": "6 S (2 at 3.12, 2 at 3.14 and 2 at 3.25 Å) [KS₆ octahedron, angles 73 to 104°]", "U": "6 S (2 at 2.81 and 4 at 2.82 Å) [US₆ octahedron, angles 82 to 94°]", "Hf": "6 S at 2.62 Å [HfS₆ octahedron]", "S1": "1 Hf at 2.62 Å, 2 U at 2.81 Å and 3 K (2 at 3.14 and 1 at 3.28 Å)", "S2": "1 Hf at 2.62 Å, 2 U at 2.82 Å and 3 K (1 at 3.11, 1 at 3.12 and 1 at 3.25 Å)"}, "shortest_distances_of_other_pairs_Å": {"K–K": 3.94, "U–U": 3.97, "U–Hf": 3.98}, "lowest_mixture_of_other_formulas": [{"formula": "KUS2", "space_group": "R-3m", "share_of_atoms": 0.667, "formation_energy_eV_per_atom": -1.811, "structure_is_from": "Alexandria"}, {"formula": "K2HfS3", "space_group": "P6_3/mcm", "share_of_atoms": 0.25, "formation_energy_eV_per_atom": -1.723, "structure_is_by_analogy": true}, {"formula": "HfS", "space_group": "P-6m2", "share_of_atoms": 0.083, "formation_energy_eV_per_atom": -1.689, "structure_is_from": "the Materials Project"}], "energy_above_that_mixture_meV_per_atom": 30}, "structure": {"cell": {"a": 6.894, "b": 11.924, "c": 7.735, "beta": 107.33}, "sites": [["K", "2a", 0, 0, 0], ["K", "4g", 0, 0.33, 0], ["U", "4h", 0, 0.1665, 0.5], ["Hf", "2d", 0, 0.5, 0.5], ["S", "4i", 0.2574, 0, 0.7046], ["S", "8j", 0.2244, 0.3444, 0.7047]], "relaxed_in": "r²SCAN", "before_relaxation": {"source": "a calculated one from the Alexandria database", "space_group": "C2/m", "cell": {"a": 6.804, "b": 11.785, "c": 7.798, "beta": 106.95}, "sites": [["K", "2a", 0, 0, 0], ["K", "4g", 0, 0.331, 0], ["U", "4h", 0, 0.1665, 0.5], ["Hf", "2d", 0, 0.5, 0.5], ["S", "4i", 0.2515, 0, 0.7028], ["S", "8j", 0.2257, 0.3418, 0.7024]]}}, "notes_on_the_results": {"notes": ["Through its 6 S, U shares edges with 3 U and 3 Hf. Through its 6 S, Hf shares edges with 6 U. That count leaves out K.", "In its magnetic order, a distortion strains the crystal by up to 0.3% and shifts atoms by up to 0.01 Å, which is averaged out in the structure that is given."]}, "run_times": {"relaxation_and_ground_state": ["The learned potential PET-OMat, first guess at the structure, which DFT may not use (12 atoms): 7 s on 4 vCPUs (Intel Xeon).", "r²SCAN single point (12 atoms, 40 k-points, spin-polarised): 35 s on 4 vCPUs (Intel Xeon).", "r²SCAN single point, 11 runs: from 9 s (12 atoms, 160 k-points, spin-polarised, light settings) to 6.8 min (24 atoms, 180 k-points, spin-polarised) on 16 vCPUs, summing to 13 min.", "r²SCAN relaxation, 3 runs (12 atoms, spin-polarised): from 7.0 min (180 k-points, 8 steps) to 9.6 min (360 k-points, 4 steps) on 16 vCPUs (Intel Xeon), summing to 26 min.", "r²SCAN relaxation (24 atoms, 80 k-points, spin-polarised, 6 steps): 13 min on 32 vCPUs (AMD EPYC).", "r²SCAN single point, 6 runs (spin-polarised, light settings): from 80 s to 4.1 min (both of those: 24 atoms, 80 k-points) on 16 vCPUs, summing to 14 min.", "r²SCAN relaxation, with its SCF unconverged (24 atoms, 80 k-points, spin-polarised): 6.5 min on 16 vCPUs (Intel Xeon).", "r²SCAN single point with band energies (24 atoms, 180 k-points, bands at 249 k-points, spin-polarised): 6.3 min on 16 vCPUs (Intel Xeon).", "r²SCAN single point with density of states (24 atoms, 36 k-points, 288-point k-mesh for the density of states, spin-polarised): 2.3 min on 16 vCPUs (Intel Xeon).", "r²SCAN+SOC single point with density of states (24 atoms, 36 k-points, 288-point k-mesh for the density of states): 8.6 min on 16 vCPUs (Intel Xeon).", "Together these used 27 vCPU-hours."]}}